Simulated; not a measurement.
{"material": "amorphous As₂₉Ge₂₃S₂₄Se₂₄", "nominal_atomic_percent": {"As": 29.0, "Ge": 23.0, "S": 24.0, "Se": 24.0}, "how_its_cells_were_made": "A learned potential (a NEP) cooled 6 melts of about 100 atoms (starting temperature 1200 K) at 0.7 K/ps, under 0.3 GPa, and another, PET-MAD, annealed them. VASP, in r²SCAN+rVV10 without spin, then relaxed each glass's atoms and volume at 0 K. The melts were cooled under a load, which was chosen to bring six trial glasses near their measured densities. So fast a quench leaves more disorder than a real glass has, and the composition may really crystallise or unmix.", "cell": "Number 2 of 6. One cell's values scatter about the glass's.", "atoms_in_the_cell": {"As": 30, "Ge": 24, "S": 25, "Se": 25}, "structure": {"method": "A learned potential's quench, last relaxed in r²SCAN+rVV10 by our DFT code.", "cubic_cell_side_angstrom": 14.088, "positions_angstrom": {"As": [[10.55, 1.51, 4.95], [7.71, 6.32, 5.54], [4.53, 1.49, 7.52], [2.74, 10.63, 11.16], [4.67, 11.79, 6.63], [4.9, 10.44, 9.9], [7.1, 3.41, 8.57], [11.05, 8.86, 7.49], [5.31, 0.08, 3.83], [2.82, 9.99, 2.98], [10.02, 3.82, 4.11], [4.64, 13.41, 8.57], [8.47, 0.92, 3.79], [3.44, 13.01, 4.9], [0.2, 4.66, 11.52], [2.78, 1.08, 6.01], [9.9, 5.3, 6.05], [6.57, 12.01, 3.46], [8.97, 12.66, 3.31], [3.04, 13.11, 0.68], [10.81, 4.18, 11.7], [2.78, 8.58, 5.01], [6.59, 9.96, 13.4], [3.18, 2.8, 1.63], [6.99, 12.24, 5.94], [6.78, 0.66, 5.74], [6.57, 9.02, 11.1], [7.44, 7.8, 0.19], [10.38, 10.36, 5.62], [12.39, 7.43, 5.87]], "Ge": [[13.83, 3.57, 4.46], [2.7, 6.2, 13.2], [11.49, 13.01, 11.96], [9.41, 3.71, 7.81], [13.3, 4.44, 8.05], [4.43, 8.53, 1.75], [3.8, 2.31, 4.03], [0.5, 12.99, 10.27], [12.56, 12.19, 7.44], [2.28, 6.61, 3.53], [0.98, 1.74, 1.69], [0.7, 9.08, 1.95], [13.68, 8.02, 12.73], [3.21, 12.88, 12.26], [11.89, 1.9, 0.3], [5.72, 4.24, 11.64], [6.51, 0.87, 11.26], [6.2, 4.56, 6.48], [5.24, 7.62, 7.34], [12.67, 10.58, 4.57], [8.5, 2.46, 13.44], [10.79, 7.48, 13.12], [9.67, 13.39, 1.04], [8.26, 12.21, 11.15]], "S": [[8.38, 10.06, 10.26], [4.76, 2.4, 10.84], [10.47, 11.9, 13.64], [4.79, 6.17, 12.26], [1.01, 9.37, 13.83], [4.42, 9.3, 13.71], [12.62, 6.46, 13.94], [7.98, 0.46, 0.17], [0.09, 1.48, 3.74], [13.69, 3.14, 0.62], [10.27, 12.9, 10.15], [5.42, 13.07, 12.2], [0.37, 6.91, 2.42], [6.85, 5.19, 9.91], [13.43, 11.86, 11.81], [11.87, 8.98, 11.85], [0.89, 13.76, 0.88], [3.91, 6.33, 1.98], [10.41, 12.27, 6.76], [11.48, 0.41, 1.85], [10.25, 3.47, 0.37], [1.74, 11.43, 9.27], [13.97, 8.97, 5.39], [13.12, 2.87, 6.48], [4.32, 5.59, 7.15]], "Se": [[1.97, 0.51, 11.18], [6.71, 3.91, 13.83], [9.91, 1.48, 7.29], [13.76, 12.49, 5.41], [9.33, 6.09, 11.89], [14.0, 6.59, 7.46], [4.27, 1.12, 0.39], [2.15, 3.86, 12.61], [1.97, 4.51, 4.69], [7.61, 7.66, 7.57], [9.09, 2.47, 11.16], [3.8, 8.47, 8.98], [12.85, 10.44, 2.2], [0.93, 6.98, 11.05], [12.34, 1.15, 12.21], [11.15, 4.86, 9.23], [12.79, 10.1, 8.55], [7.03, 13.71, 9.11], [13.28, 0.02, 8.67], [5.17, 8.55, 5.15], [6.71, 8.51, 2.4], [9.65, 8.53, 0.8], [12.11, 4.72, 3.31], [0.9, 3.64, 9.46], [5.85, 3.56, 4.31]]}}, "density": {"method": "The volume that VASP's r²SCAN+rVV10 gave after the learned potential's quench.", "known_error": "It was about 4% under the measured density in 32 chalcogenide glasses and films.", "g_per_cm3": 4.02}, "thermal_conductivity": {"method": "Calculated by the harmonic theory of Allen and Feldman, in r²SCAN+rVV10 without spin, by our plane-wave PAW DFT code. That relaxed the cell's atoms again at its volume, to 0.003 eV/Å, and found its force constants by perturbation theory, at 300 eV and Γ. They were interpolated to 4×4×4 wavevectors, with the long-ranged forces of the Born charges. A mode's diffusivity sums its couplings to the others by the heat flux, and we gave that sum's delta function a Gaussian's standard deviation of 0.49 meV, which is four spacings of the lower half of the modes. The modes have Bose–Einstein statistics, and the structure is frozen at every temperature. Anharmonicity, the long free paths of sound waves, any electrons' heat and a film's interfaces are left out.", "known_error": "It usually reads low, and it failed its check on changes. For about 35 chalcogenide glasses and films at room temperature, it gave a median of about 0.75 of the measured value, and 0.6 to 1.15 for eight in ten. Most bulk selenides read about 0.7, as did Ge₂Sb₂Te₅, the best-measured film, while one laboratory's films and two Te-rich glasses mostly read high. It followed the changes among bulk Ge–Ga–Se glasses, but among like tellurides it did worse than assuming none. Other temperatures are unchecked, and many such glasses soften or crystallise below 600 K.", "at_300_k_w_per_m_k": 0.167, "along_x_y_and_z_at_300_k_w_per_m_k": [0.187, 0.13, 0.184], "by_temperature_w_per_m_k": {"100 K": 0.146, "150 K": 0.157, "200 K": 0.163, "250 K": 0.165, "300 K": 0.167, "400 K": 0.169, "500 K": 0.17, "600 K": 0.17}}, "dielectric_response": {"method": "Perturbation theory in r²SCAN+rVV10 by our DFT code, on one shifted k-point, with the ions' part from the harmonic modes at Γ. One soft mode can dominate that part in a cell.", "known_error": "These weren't checked against measurements, and defect levels in a quenched cell's gap can inflate them. In 99 chalcogenide cells the electronic constant was a median 6% above that of a method in VASP, and the static one 9%. In this cell, the program warned that the k-points may be too few for this response.", "electronic_dielectric_constant": 8.42, "static_dielectric_constant": 13.3, "mean_born_charges_e": {"As": 0.43, "Ge": 2.48, "S": -1.7, "Se": -1.2}}, "run_times": ["r²SCAN+rVV10 relaxation, perturbation theory with a field and Allen–Feldman sums in our DFT code (104 atoms): 984 s on 16 vCPUs (AMD EPYC)."]}